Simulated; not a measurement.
{"material": "amorphous SiO₂/largely crystalline HfO₂ with an oxide layer of 75% B and 25% Sn", "family": "dipole layers between amorphous silica and largely crystalline hafnia", "design": {"dopant": "Sn", "codopant": "B", "share": 75}, "added_cations_1e14_per_cm2": {"B": 5.44, "Sn": 1.81}, "method": "Learned potentials made this structure. NEP89 quenched the two films, and PET-MAD relaxed them, and then, with every mass set to 25 u, melted the middle of the stack at 5000 K, held it at 3200 K for 4.5 ps, cooled it to 1400 K in 9 ps and then to 100 K, and relaxed it. r²SCAN at 500 eV (PAW, Γ point, dipole correction) then relaxed it for up to 12 steps, towards 0.12 eV/Å. Atoms tagged 0 stayed where the potentials put them, and those tagged 2 moved as one body. The undoped stacks' and crystalline oxides' values were calculated beforehand in the DFT code, with the same PAW files. A threshold shift is the vacuum step of a blank, which is the same stack with a layer of HfO₂, less this stack's.", "check_against_measurements": "This method missed its check: for six elements, differences between mean shifts were 0.32 V off, where 0.25 was allowed and predicting no change gives 0.44. That supports a large change's direction, and not its size. The other quantities are unchecked. No measured shift was compared for B. No measured shift was compared for Sn.", "limits": "There is no silicon channel, gate metal or fixed charge, and the layer was put at the interface by hand. The potentials have no explicit long-range electrostatics. PET-MAD's energies favour large dipoles more than r²SCAN's do, so it probably exaggerates differences between layers. The slab's free faces can set its gap. The melt's height is fixed by an assumed volume for each oxide, which the added thickness mostly repeats.", "note": "This is one small glass. Its step scatters from glass to glass by 0.6 to 1.2 V, depending on the layer, so only the mean of many is a prediction. A state's shares are as the DFT code divides it among the atoms, and another division would give other shares.", "zero_of_the_shifts": "The blank only adds HfO₂ to HfO₂, which should shift nothing, yet its vacuum step lies 0.26 ± 0.05 V from that of the stack with no layer, for an unknown cause. So the zero of these shifts is unsure by about that much, and those from the blank were mostly more negative than the measured ones. This layer's mean shift is negative from the blank and positive from the stack with no layer, so the calculation doesn't show which way it moves a threshold.", "threshold_shift_of_all_cells_V": {"mean": -0.013, "standard_error": 0.08, "cells": 111, "mean_from_the_stack_with_no_layer": 0.24}, "r2SCAN": {"vacuum_step_hafnia_less_silica_eV": -1.101, "slab_gap_eV": 3.616, "highest_filled_state_shares": {"O": 0.95, "Si": 0.0, "Hf": 0.05, "B": 0.0, "Sn": 0.0}, "lowest_empty_state_shares": {"O": 0.56, "Si": 0.02, "Hf": 0.09, "B": 0.02, "Sn": 0.32}, "threshold_shift_V": -0.189, "largest_force_left_eV_per_angstrom": 0.118, "dopants": {"B": {"effective_coordination_number": 2.99, "oxygen_bond_angstrom": 1.371, "share_of_its_oxygens_on_Si": 0.44, "share_of_its_oxygens_on_Hf": 0.31}, "Sn": {"effective_coordination_number": 4.35, "oxygen_bond_angstrom": 1.982, "share_of_its_oxygens_on_Si": 0.11, "share_of_its_oxygens_on_Hf": 0.67}}, "Si_O_Si_bridges": 43, "oxygens_on_one_Si": 10, "O_O_bonds": 0}, "structure_from_the_learned_potentials": {"cell_angstrom": [10.5, 10.5, 29.0], "elements": "O O O Si O Si Si Si Si O O O Si O O Si O O Si O Si O O Si O Si O Si O Si O O O O O Si O O Si O Si O O O O O O Si O O O O O O O Si O Si Si Si Si O Si O O O O O Si O O O O Hf O Hf Hf O O O O O O O O O Hf Hf O O O Hf O Hf O O O O Hf O Hf O O O Hf O Hf Hf O O O O Hf Hf Hf O Hf Hf O Hf O O O Hf Hf Hf O O O Hf O Hf O O O O O O O O Hf O O O O B O O O O O B O Sn O O Sn O B O B B B O O", "tags": "101001111001011111000011000010001111110101010010000100011110101101010100221221221222211121211122222122112111212212211112111122121221112121111222111111111111111111111", "positions_angstrom": [[2.491, 5.25, 10.624], [8.64, 5.703, 7.698], [2.072, 9.777, 9.313], [5.654, 4.928, 6.888], [6.681, 10.021, 8.998], [5.879, 0.894, 9.293], [6.772, 7.793, 14.44], [2.033, 6.461, 11.641], [1.486, 4.742, 9.41], [6.353, 4.644, 8.335], [8.553, 8.902, 7.58], [9.808, 1.404, 14.112], [1.719, 0.686, 8.679], [5.084, 3.374, 11.916], [7.31, 7.685, 12.895], [9.497, 0.362, 11.137], [4.503, 0.383, 10.003], [0.538, 0.153, 11.662], [2.967, 1.622, 6.11], [2.766, 3.223, 5.799], [8.082, 9.222, 9.077], [2.188, 3.916, 8.168], [7.874, 8.123, 10.274], [9.476, 3.6, 10.984], [8.873, 7.211, 5.551], [7.969, 4.474, 8.545], [9.904, 9.843, 5.539], [2.728, 4.519, 6.753], [9.309, 1.983, 11.015], [0.227, 0.651, 6.08], [0.451, 7.987, 6.921], [4.494, 1.259, 5.617], [3.419, 3.326, 14.035], [9.237, 10.227, 9.669], [8.289, 4.317, 10.116], [2.64, 8.307, 9.523], [1.529, 1.71, 9.921], [6.024, 9.476, 11.614], [8.563, 2.838, 6.157], [3.054, 1.609, 11.962], [8.208, 5.837, 6.128], [6.6, 1.724, 10.517], [2.876, 1.287, 7.704], [5.293, 1.364, 13.161], [8.455, 3.114, 7.771], [5.592, 3.574, 6.023], [0.315, 3.943, 10.152], [9.53, 8.482, 6.367], [0.432, 0.506, 7.696], [6.58, 5.996, 6.08], [1.726, 0.815, 5.418], [1.619, 7.666, 10.619], [4.114, 5.325, 7.014], [0.811, 6.047, 8.707], [7.326, 1.817, 5.742], [7.464, 8.779, 11.733], [9.563, 4.305, 12.462], [1.521, 1.46, 11.527], [4.569, 9.571, 10.983], [1.43, 6.865, 7.455], [4.074, 2.459, 12.842], [1.761, 5.754, 6.304], [6.275, 2.232, 12.043], [7.552, 4.457, 15.172], [8.563, 4.352, 5.472], [0.844, 5.894, 12.586], [5.712, 1.647, 7.856], [4.166, 8.301, 10.061], [5.797, 2.002, 6.285], [8.499, 9.999, 12.105], [2.737, 7.598, 8.085], [9.898, 2.016, 5.776], [8.217, 2.995, 21.769], [9.691, 9.994, 23.153], [1.595, 1.084, 19.914], [9.693, 2.994, 23.153], [1.854, 8.244, 22.05], [6.911, 8.197, 19.94], [0.487, 4.742, 23.521], [2.967, 6.494, 21.766], [0.92, 2.45, 12.696], [5.688, 6.496, 21.572], [8.546, 1.246, 23.582], [3.295, 4.744, 23.58], [8.215, 6.498, 21.769], [1.798, 4.691, 19.927], [2.994, 0.984, 18.15], [3.071, 4.35, 18.302], [0.486, 8.245, 23.524], [4.004, 10.03, 19.0], [5.687, 9.995, 21.572], [5.856, 9.863, 19.464], [4.054, 2.515, 18.862], [0.691, 6.498, 19.222], [0.44, 2.994, 21.565], [5.735, 1.244, 23.528], [2.969, 2.995, 21.765], [8.546, 8.247, 23.582], [4.441, 2.993, 23.156], [5.215, 4.228, 15.306], [7.104, 1.246, 22.057], [3.294, 1.245, 23.579], [1.931, 9.093, 13.775], [6.783, 1.146, 19.82], [7.106, 4.746, 22.055], [1.303, 10.47, 17.607], [7.94, 6.473, 19.379], [0.294, 10.033, 19.374], [0.438, 9.993, 21.566], [6.539, 10.194, 17.566], [0.438, 6.495, 21.567], [8.547, 4.747, 23.581], [8.003, 1.233, 17.855], [7.102, 8.246, 22.059], [1.856, 4.743, 22.05], [9.411, 1.996, 16.562], [9.066, 7.997, 16.91], [0.145, 0.462, 16.003], [9.548, 7.789, 19.149], [4.438, 9.994, 23.156], [1.45, 8.354, 19.832], [0.233, 8.962, 15.447], [7.034, 2.912, 17.856], [8.274, 2.658, 14.763], [1.855, 1.245, 22.049], [9.691, 6.495, 23.153], [9.541, 1.437, 19.289], [5.736, 4.744, 23.526], [6.128, 6.364, 14.84], [4.439, 6.493, 23.156], [5.69, 2.994, 21.571], [5.88, 3.316, 19.363], [7.574, 6.855, 17.562], [10.325, 6.468, 17.049], [3.293, 8.244, 23.578], [4.849, 4.91, 18.764], [0.486, 1.246, 23.521], [7.164, 4.74, 20.018], [1.908, 7.233, 15.113], [9.768, 4.943, 19.311], [0.208, 3.102, 19.458], [2.966, 9.995, 21.766], [8.215, 9.996, 21.769], [5.734, 8.244, 23.531], [8.043, 8.286, 15.279], [6.337, 5.04, 15.114], [1.541, 2.894, 17.984], [3.068, 7.247, 12.626], [2.098, 6.058, 17.797], [7.148, 1.272, 15.597], [5.596, 8.93, 14.652], [0.612, 1.812, 13.879], [3.963, 0.79, 16.392], [1.252, 5.629, 15.935], [2.972, 4.437, 16.075], [0.14, 4.652, 14.532], [5.615, 0.052, 15.732], [3.506, 9.577, 12.197], [0.049, 4.948, 13.18], [9.346, 9.939, 17.606], [3.892, 4.022, 15.112], [1.325, 8.398, 14.791], [2.854, 8.605, 12.884], [1.471, 1.456, 14.875], [7.547, 2.588, 12.914]]}, "structure_after_r2SCAN": {"cell_angstrom": [10.5, 10.5, 29.0], "elements": "O O O Si O Si Si Si Si O O O Si O O Si O O Si O Si O O Si O Si O Si O Si O O O O O Si O O Si O Si O O O O O O Si O O O O O O O Si O Si Si Si Si O Si O O O O O Si O O O O Hf O Hf Hf O O O O O O O O O Hf Hf O O O Hf O Hf O O O O Hf O Hf O O O Hf O Hf Hf O O O O Hf Hf Hf O Hf Hf O Hf O O O Hf Hf Hf O O O Hf O Hf O O O O O O O O Hf O O O O B O O O O O B O Sn O O Sn O B O B B B O O", "tags": "101001111001011111000011000010001111110101010010000100011110101101010100221221221222211121211122222122112111212212211112111122121221112121111222111111111111111111111", "positions_angstrom": [[2.48, 5.226, 10.611], [8.64, 5.703, 7.698], [2.092, 9.789, 9.322], [5.654, 4.928, 6.888], [6.681, 10.021, 8.998], [5.888, 0.894, 9.282], [6.699, 7.748, 14.34], [2.03, 6.45, 11.607], [1.472, 4.731, 9.399], [6.353, 4.644, 8.335], [8.553, 8.902, 7.58], [9.791, 1.488, 13.99], [1.719, 0.686, 8.679], [5.017, 3.312, 11.798], [7.293, 7.601, 12.818], [9.481, 0.355, 11.142], [4.526, 0.386, 10.014], [0.523, 0.156, 11.653], [2.967, 1.622, 6.11], [2.766, 3.223, 5.799], [8.082, 9.222, 9.077], [2.188, 3.916, 8.168], [7.898, 8.1, 10.246], [9.461, 3.59, 10.965], [8.873, 7.211, 5.551], [7.969, 4.474, 8.545], [9.904, 9.843, 5.539], [2.728, 4.519, 6.753], [9.292, 1.976, 11.024], [0.227, 0.651, 6.08], [0.451, 7.987, 6.921], [4.494, 1.259, 5.617], [3.41, 3.275, 13.931], [9.221, 10.24, 9.67], [8.269, 4.311, 10.114], [2.663, 8.316, 9.513], [1.509, 1.721, 9.898], [6.068, 9.468, 11.584], [8.563, 2.838, 6.157], [3.03, 1.487, 11.945], [8.208, 5.837, 6.128], [6.636, 1.723, 10.482], [2.876, 1.287, 7.704], [5.306, 1.333, 13.088], [8.455, 3.114, 7.771], [5.592, 3.574, 6.023], [0.289, 3.931, 10.115], [9.53, 8.482, 6.367], [0.432, 0.506, 7.696], [6.58, 5.996, 6.08], [1.726, 0.815, 5.418], [1.64, 7.672, 10.603], [4.114, 5.325, 7.014], [0.811, 6.047, 8.707], [7.326, 1.817, 5.742], [7.487, 8.736, 11.708], [9.55, 4.309, 12.43], [1.502, 1.451, 11.492], [4.609, 9.556, 10.967], [1.43, 6.865, 7.455], [4.057, 2.387, 12.756], [1.761, 5.754, 6.304], [6.262, 2.246, 11.981], [7.593, 4.498, 15.108], [8.563, 4.352, 5.472], [0.806, 5.918, 12.52], [5.712, 1.647, 7.856], [4.196, 8.308, 10.024], [5.797, 2.002, 6.285], [8.519, 9.951, 12.11], [2.737, 7.598, 8.085], [9.898, 2.016, 5.776], [8.166, 2.896, 21.547], [9.64, 9.895, 22.931], [1.558, 1.014, 19.693], [9.641, 2.895, 22.931], [1.802, 8.145, 21.828], [6.841, 8.101, 19.708], [0.435, 4.643, 23.299], [2.915, 6.395, 21.544], [0.941, 2.505, 12.616], [5.636, 6.397, 21.35], [8.494, 1.146, 23.36], [3.243, 4.645, 23.358], [8.164, 6.398, 21.548], [1.754, 4.587, 19.725], [2.949, 0.944, 17.905], [3.061, 4.276, 18.136], [0.435, 8.146, 23.302], [3.932, 9.982, 18.761], [5.635, 9.895, 21.35], [5.767, 9.754, 19.248], [4.003, 2.444, 18.692], [0.632, 6.411, 19.047], [0.389, 2.894, 21.343], [5.683, 1.144, 23.307], [2.917, 2.895, 21.543], [8.495, 8.147, 23.36], [4.389, 2.894, 22.934], [5.272, 4.127, 15.125], [7.052, 1.146, 21.835], [3.242, 1.146, 23.357], [1.889, 9.05, 13.655], [6.736, 1.03, 19.6], [7.054, 4.646, 21.834], [1.254, 10.433, 17.384], [7.865, 6.373, 19.166], [0.264, 9.97, 19.169], [0.386, 9.894, 21.344], [6.472, 10.1, 17.363], [0.387, 6.396, 21.345], [8.496, 4.648, 23.359], [7.952, 1.112, 17.72], [7.05, 8.146, 21.837], [1.804, 4.643, 21.828], [9.383, 1.939, 16.46], [9.031, 7.907, 16.742], [0.066, 0.397, 15.818], [9.475, 7.676, 18.944], [4.386, 9.894, 22.934], [1.39, 8.271, 19.614], [0.162, 8.879, 15.277], [6.969, 2.788, 17.615], [8.244, 2.669, 14.712], [1.803, 1.145, 21.828], [9.64, 6.396, 22.931], [9.499, 1.335, 19.133], [5.684, 4.644, 23.304], [6.066, 6.321, 14.75], [4.387, 6.394, 22.934], [5.638, 2.894, 21.35], [5.85, 3.216, 19.144], [7.549, 6.73, 17.34], [10.313, 6.392, 16.864], [3.242, 8.145, 23.356], [4.844, 4.828, 18.568], [0.434, 1.146, 23.299], [7.142, 4.614, 19.798], [1.925, 7.217, 15.02], [9.734, 4.837, 19.097], [0.181, 3.01, 19.233], [2.914, 9.895, 21.544], [8.163, 9.896, 21.547], [5.682, 8.145, 23.309], [7.941, 8.321, 15.173], [6.346, 5.011, 15.017], [1.519, 2.835, 17.754], [3.096, 7.198, 12.583], [2.09, 6.007, 17.665], [7.18, 1.156, 15.404], [5.498, 8.864, 14.496], [0.612, 1.86, 13.796], [3.981, 0.816, 16.179], [1.299, 5.595, 15.813], [3.045, 4.443, 15.937], [0.203, 4.605, 14.45], [5.596, 0.016, 15.516], [3.571, 9.521, 12.194], [0.054, 4.94, 13.118], [9.299, 9.858, 17.431], [3.936, 3.974, 14.978], [1.29, 8.348, 14.666], [2.875, 8.555, 12.836], [1.45, 1.418, 14.77], [7.494, 2.676, 12.869]]}, "run_times": ["melt and quench of 2 cells with the learned potential PET-MAD, 64 runs (165 atoms): 3,891 to 7,274 s each on 4 vCPUs (AMD EPYC).", "r²SCAN relaxation, 127 runs (165 atoms): 132 to 909 s each on 16 vCPUs (AMD EPYC, Intel Xeon).", "HSE06 single point, 4 runs (165 atoms): 714 to 772 s each on 16 vCPUs (Intel Xeon)."]}